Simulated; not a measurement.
{"formula": "Ca3Sn2O7", "space_group": "Cmcm", "property": "relaxed structure and formation energy", "method": {"name": "r²SCAN", "program": "dft", "known_error": "On oxides and halides in our tests, it missed measured formation enthalpies by 0.07 eV per atom and volumes by 1% on average. Its competing phases and elements may have used any of our builds. Put on one zero, their energies agreed within 0.13 meV per atom in nine of ten, but about one magnetic run in fifty ended in another state."}, "notes": ["A learned potential took the relaxation's first steps, and DFT finished it. No distortion of lower symmetry was looked for, except any that an order of spins or orbitals brings, so the crystal may be unstable against one.", "The values with spin–orbit coupling rest on a further run, with no atom moved. All the others leave it out.", "The hull is built from a list of measured and predicted phases of these elements, in the same method. Most of those were relaxed by a learned potential and then loosely by DFT, which in a few left the potential's cell as it was.", "A label such as Ca1 counts that element's sites, in the structure's order.", "The formation energy is relative to fcc Ca, grey Sn and O₂ molecules.", "The gap in r²SCAN is typically 20 to 30% too narrow, by our tests."], "values": {"formation_energy_eV_per_atom": -2.577, "energy_above_hull_meV_per_atom": 58, "cohesive_energy_eV_per_atom": 5.3, "band_gap_eV": 3.33, "gap_is_direct": true, "least_direct_gap_eV": 3.33, "density_g_per_cm3": 4.95, "volume_Å3_per_atom": 13.12, "magnetic_order": "none", "formation_energy_with_spin_orbit_eV_per_atom": -2.573, "band_gap_with_spin_orbit_eV": 3.34, "least_direct_gap_with_spin_orbit_eV": 3.34, "dimensions_of_bonding": 3, "is_polar": false, "nearest_neighbours_Å": {"Sn–O": 2.04, "Ca–O": 2.22}, "neighbours": {"Ca1": "7 O (1 at 2.34, 4 at 2.43 and 2 at 2.91 Å) [4 more O at 3.23 Å]", "Ca2": "8 O (4 at 2.22 to 2.42 and 4 at 2.86 to 2.99 Å) [1 more O at 3.42 Å]", "Sn": "6 O (3 at 2.04 and 3 at 2.07 Å) [SnO₆ octahedron, angles 86 to 94°]", "O1": "2 Sn at 2.07 Å (146° apart) and 3 Ca (1 at 2.34 and 2 at 2.91 Å)", "O2": "2 Sn at 2.07 Å (154° apart) and 4 Ca (2 at 2.43 and 2 at 2.99 Å)", "O3": "2 Sn at 2.04 Å (153° apart) and 2 Ca at 2.42 Å", "O4": "1 Sn at 2.04 Å and 4 Ca (1 at 2.22, 1 at 2.27 and 2 at 2.86 Å)"}, "shortest_distances_of_other_pairs_Å": {"Ca–Sn": 3.32, "Ca–Ca": 3.65, "Sn–Sn": 3.96}, "lowest_mixture_of_other_formulas": [{"formula": "Ca2SnO4", "space_group": "Pbam", "share_of_atoms": 0.583, "formation_energy_eV_per_atom": -2.732, "structure_is_from": "the Materials Project"}, {"formula": "CaSnO3", "space_group": "Pnma", "share_of_atoms": 0.417, "formation_energy_eV_per_atom": -2.5, "structure_is_from": "the Materials Project"}], "energy_above_that_mixture_meV_per_atom": 58}, "structure": {"cell": {"a": 19.688, "b": 5.682, "c": 5.629}, "sites": [["Ca", "4c", 0, 0.2271, 0.25], ["Ca", "8g", 0.1911, 0.2401, 0.25], ["Sn", "8g", 0.1005, 0.7465, 0.25], ["O", "4c", 0, 0.6396, 0.25], ["O", "8e", 0.0765, 0, 0], ["O", "8e", 0.3753, 0, 0], ["O", "8g", 0.2002, 0.8415, 0.25]], "relaxed_in": "r²SCAN", "before_relaxation": {"source": "a guess, made by putting other elements into another crystal's structure, and relaxing or resizing it with learned potentials", "space_group": "Cmcm", "cell": {"a": 19.706, "b": 5.678, "c": 5.635}, "sites": [["Ca", "4c", 0, 0.2269, 0.25], ["Ca", "8g", 0.1912, 0.2397, 0.25], ["Sn", "8g", 0.1004, 0.7465, 0.25], ["O", "4c", 0, 0.6378, 0.25], ["O", "8e", 0.076, 0, 0], ["O", "8e", 0.375, 0, 0], ["O", "8g", 0.2003, 0.8401, 0.25]]}}, "notes_on_the_results": {"notes": ["Through its 7 O, Ca1 shares edges with 6 Ca and 6 Sn, and corners with 6 Ca and 2 Sn. Through its 8 O, Ca2 shares faces with 2 Ca and 3 Sn, edges with 3 Ca and 1 Sn, and corners with 8 Ca and 1 Sn. Through its 6 O, Sn shares faces with 3 Ca, edges with 4 Ca, and corners with 2 Ca and 5 Sn (Sn–O–Sn 146 to 154°).", "Another structure of this formula, one from the Materials Project in space group Cmc2_1, lies 33 meV per atom below the crystal. That structure has a formation energy of −2.610 eV per atom and 13.0 Å³ per atom, and is listed with 24 atoms in its primitive cell. On its own mesh of k-points, that structure's gap is 3.5 eV in r²SCAN.", "The relaxed crystal is itself among the listed phases, one built by analogy with a form of Sr₃Sn₂O₇.", "No moments survive from a start with parallel spins.", "The band gap is direct, at Γ."]}, "run_times": {"relaxation_and_ground_state": ["The learned potential PET-MAD, first guess at the structure, which DFT may not use (24 atoms): 16 s on 4 vCPUs (Intel Xeon).", "r²SCAN single point, 2 runs (24 atoms): 12 s (24 k-points) and 24 s (32 k-points, spin-polarised) on 4 vCPUs (AMD EPYC).", "r²SCAN single point (24 atoms, 128 k-points): 14 s on 16 vCPUs (AMD EPYC).", "r²SCAN relaxation (24 atoms, 32 k-points, 5 steps): 11 s on 16 vCPUs (AMD EPYC).", "r²SCAN single point with band energies (24 atoms, 32 k-points, bands at 44 k-points): 11 s on 16 vCPUs (AMD EPYC).", "r²SCAN single point with band energies (24 atoms, 32 k-points, bands at 17 k-points): 23 s on 4 vCPUs (AMD EPYC).", "r²SCAN+SOC single point with band energies (24 atoms, 24 k-points, bands at 10 k-points): 16 s on 16 vCPUs (AMD EPYC).", "Together these used 19 vCPU-minutes."]}}